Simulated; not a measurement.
{"formula": "YSc6Zr2", "space_group": "P-6m2", "property": "relaxed structure and formation energy", "method": {"name": "r²SCAN", "program": "dft", "known_error": "On alloys and other crystals with few anions or none in our tests, it missed measured formation enthalpies by 0.05 eV per atom and volumes by 1.5% on average. Its competing phases and elements may have used any of our builds. Put on one zero, their energies agreed within 0.13 meV per atom in nine of ten, but about one magnetic run in fifty ended in another state."}, "notes": ["A learned potential took the relaxation's first steps, and DFT finished it. No distortion of lower symmetry was looked for, except any that an order of spins or orbitals brings, so the crystal may be unstable against one.", "The hull is built from a list of measured and predicted phases of these elements, in the same method. Most of those were relaxed by a learned potential and then loosely by DFT, which in a few left the potential's cell as it was.", "In our tests the cohesive energies of 22 transition metals missed by 0.4 eV per atom on average, and a compound carries its elements' errors in proportion.", "The states at the Fermi level are averaged over about 0.1 eV.", "A label such as Sc1 counts that element's sites, in the structure's order.", "The formation energy is relative to hcp Y (ferromagnetic in r²SCAN, unlike the real metal; the moments lower that metal by about 40 meV per Y atom), hcp Sc (ferromagnetic in r²SCAN, unlike the real metal; the moments lower that metal by about 40 meV per Sc atom) and ω-Zr (lower in r²SCAN than its usual form).", "Our list of phases has no other structure of this formula, so none was compared.", "r²SCAN can give a metal moments that are too large, or that the real one lacks, and can choose the wrong order."], "caution": "Some of these results are doubtful; see the notes after them.", "values": {"formation_energy_eV_per_atom": 0.062, "energy_above_hull_meV_per_atom": 67, "cohesive_energy_eV_per_atom": 4.34, "band_gap_eV": 0.0, "states_at_fermi_level_per_eV_per_atom": 0.86, "unenhanced_sommerfeld_coefficient_mJ_per_K2_per_mol_of_atoms": 2.02, "density_g_per_cm3": 3.9, "volume_Å3_per_atom": 25.61, "magnetic_order": "ferrimagnetic", "kind_of_order_is_decided_in_this_method": false, "net_moment_μB_per_formula_unit": 0.85, "dimensions_of_bonding": 3, "is_polar": false, "nearest_neighbours_Å": {"Sc–Sc": 3.05, "Sc–Zr": 3.15, "Y–Y": 3.32}, "neighbours": {"Y": "6 Y at 3.32 Å and 6 Sc at 3.45 Å [anticuboctahedron]", "Sc1": "3 Zr at 3.18 Å and 9 Sc (3 at 3.26 and 6 at 3.32 Å) [anticuboctahedron]", "Sc2": "7 Sc (1 at 3.05 and 6 at 3.32 Å) and 3 Zr at 3.15 Å", "Sc3": "9 Sc (3 at 3.26 and 6 at 3.32 Å) and 3 Y at 3.45 Å [anticuboctahedron]", "Zr": "6 Sc (3 at 3.15 and 3 at 3.18 Å) and 6 Zr at 3.32 Å [anticuboctahedron]"}, "lowest_mixture_of_other_formulas": [{"formula": "Sc", "share_of_atoms": 0.639}, {"formula": "ScZr8", "space_group": "P6/mmm", "share_of_atoms": 0.25, "formation_energy_eV_per_atom": -0.02, "structure_is_by_analogy": true}, {"formula": "Y", "share_of_atoms": 0.111}], "energy_above_that_mixture_meV_per_atom": 67}, "structure": {"cell": {"a": 3.319, "c": 24.154}, "sites": [["Y", "1a", 0, 0, 0], ["Sc", "2g", 0, 0, 0.2282], ["Sc", "2g", 0, 0, 0.4369], ["Sc", "2h", "1/3", "2/3", 0.1189], ["Zr", "2h", "1/3", "2/3", 0.3334]], "relaxed_in": "r²SCAN", "before_relaxation": {"source": "a calculated one from the Alexandria database", "space_group": "P-6m2", "cell": {"a": 3.31, "c": 23.899}, "sites": [["Y", "1a", 0, 0, 0], ["Sc", "2g", 0, 0, 0.2259], ["Sc", "2g", 0, 0, 0.4364], ["Sc", "2h", "1/3", "2/3", 0.1173], ["Zr", "2h", "1/3", "2/3", 0.3326]]}}, "notes_on_the_results": {"notes": ["The magnetic order is undecided, since the lowest states are too close to rank with confidence.", "In its magnetic order, a distortion shifts atoms by up to 0.02 Å, which is averaged out in the structure that is given."]}, "run_times": {"relaxation_and_ground_state": ["The learned potential PET-MAD, first guess at the structure, which DFT may not use (9 atoms): 13 s on 4 vCPUs (AMD EPYC).", "r²SCAN single point, 35 runs (9 atoms): from 15 s (49 k-points, spin-polarised) to 71 s (450 k-points, spin-polarised) on 4 vCPUs (AMD EPYC), summing to 23 min.", "r²SCAN single point, 21 runs (spin-polarised): from 15 s (18 atoms, 121 k-points, light settings) to 1.9 min (36 atoms, 72 k-points, light settings) on 16 vCPUs (AMD EPYC), summing to 14 min.", "r²SCAN relaxation, 4 runs (spin-polarised): from 26 s (9 atoms, 242 k-points, 5 steps) to 35 s (18 atoms, 121 k-points, 4 steps) on 16 vCPUs (AMD EPYC), summing to 2.1 min.", "r²SCAN single point, 2 runs (18 atoms, 108 k-points, spin-polarised, light settings): 3.0 to 5.3 min each on 16 vCPUs (AMD EPYC).", "r²SCAN single point with band energies (9 atoms, 450 k-points, bands at 131 k-points, spin-polarised): 30 s on 16 vCPUs (AMD EPYC).", "Together these used 8.3 vCPU-hours."]}}